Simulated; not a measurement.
{"title": "Dissociative adsorption, on bare AlN(10-10): Hf(NMe₂)₄ dissociates at its bond to NMe₂", "sort": "dissociative adsorption", "process": "Steps of this sort occur in chemical vapour and atomic layer deposition. These molecules and this surface are one of many combinations that were calculated for comparison, and need not be a working process.", "equation": "Hf(NMe₂)₄ → Hf(NMe₂)₃* + NMe₂*", "notation": "A star marks what is bound to the surface. NMe₂ is dimethylamido.", "surface": "bare AlN(10-10)", "molecules": ["Hf(NMe₂)₄, tetrakis(dimethylamido)hafnium (TDMAH)"], "series": [{"series": "on several surfaces: Hf(NMe₂)₄ dissociates at its bond to NMe₂", "what_changes": "the surface", "here": "bare AlN(10-10)"}, {"series": "on bare AlN(10-10): M(NMe₂)₄ dissociates at its bond to NMe₂", "what_changes": "the central atom M", "here": "Hf"}, {"series": "on bare AlN(10-10): HfL₄ dissociates at its bond to L", "what_changes": "the ligand L", "here": "NMe₂"}], "method": {"slab": "The slab was cut from the bulk crystal, with 4 bilayers and a bare, relaxed back. The lowest 2 are held. The cell has r²SCAN+rVV10's own lattice constants. For this record DFT relaxed all but the 48 held atoms of the slab's 96 (Al₄₈N₄₈), in a periodic cell of 10.56 by 9.95 Å at 118° (0.93 nm²) that is 30 Å high.", "dft": "Plane-wave PAW DFT in our DFT code, with a cutoff of 510 eV (around which the plane waves fade out), the Γ point alone, Gaussian smearing of 0.01 eV and a dipole correction. Each gas is one molecule in a box, at the same cutoff. Structures were converged on r²SCAN+rVV10's own forces, to 0.03 eV/Å unless a doubt says otherwise, by our optimiser, in which a learned potential only chooses the next point. Each energy is then a single point with a search for lower electronic states, magnetic ones included. The values in HSE06-D3(BJ), rev-vdW-DF2, RPBE and ωB97M-V are such single points on r²SCAN+rVV10's structures, and not those methods' own minima or saddles. RPBE has no dispersion term, so can put a state that dispersion binds, as it does a large adsorbed molecule, far too high.", "search": "Paths were searched with the potential PET-MAD (PET-MAD-S 1.6, learned from r²SCAN without spin), with D3(BJ) added. From 6 choices of reacting atoms it relaxed 224 poses with the bonds half made, tried to climb from 36 of them to saddles, and drove the bonds from 52 other starts, and found 32 paths, repeats included. The choices were of these sorts: with the molecule's Hf brought to an N atom bonded to three Al, and its N to an Al atom bonded to three N, across the bond between those; with the molecule's Hf brought to an N atom bonded to three Al, and its N to an Al atom bonded to three N; with the molecule's Hf brought to an N atom bonded to four Al, and its N to an Al atom bonded to three N, across the bond between those. A second learned potential made 175 further searches for saddles and relaxed 200 poses of the adsorbed gas. 4 of the lowest paths were then tried in DFT. The record gives one that runs downhill from the gas if there is one, and otherwise the lowest, preferring those without side reactions. Each saddle has a negative curvature in DFT, and was followed down on both sides. A lower path, or another reaction altogether, may exist. Any barrier between the gas and the path's start wasn't searched for in DFT.", "zero_point_terms": "They are harmonic, from the vibrations of 19 atoms at and around the reacting bonds, with all the others held. Each is for r²SCAN+rVV10's own states, and needn't suit a method whose value is between others. None is given for a value whose free molecule isn't wholly among those atoms.", "warnings": "The optimiser's points go through the program's interface for dynamics, which can warn of a trajectory's energy whenever the search jumps to an unrelated structure. A real change of electronic state at a given structure shows against its single point, and is then listed as a doubt."}, "known_errors": ["This sort of step missed our check against measurements. Against 2 measured activation energies of water's and methanol's sticking on Si(001), with zero-point terms added, r²SCAN+rVV10 was off by 0.45 eV on average (123% of their mean size), and too low in each. On the same structures the error was 0.27 eV (74%) in HSE06-D3(BJ), 0.33 eV (92%) in rev-vdW-DF2, 0.15 eV (40%) in RPBE. An apparent activation energy of sticking is only a rough measure of the saddle's energy from the gas. No precursor was checked.", "In 97 random steps of this kind, searched with one potential, a second search with twice the tries found a path more than 0.1 eV lower, or one with no barrier, in 16, where barriers averaged 0.9 eV. Three slower ones hadn't ended, and neither search can find a mechanism that wasn't among its routes.", "On our structures, mostly of non-metals, VASP's single points repeated 133 of r²SCAN+rVV10's barriers to 0.008 eV on average (1% of their mean size), and 159 reaction energies to 0.012 eV (1%). A finer k-mesh moved such values by under 0.01 eV on average (under 1%), and by 0.17 eV at most.", "Energies are electronic ones, extrapolated to no smearing, with no zero-point, thermal or entropy terms and no spin–orbit coupling. They hold for this slab and coverage, and the slab's size wasn't varied for this case."], "doubts": ["Some of these results are doubtful; see the notes after them."], "reacting_bonds": {"site_and_mechanism": "with the molecule's Hf brought to an N atom bonded to three Al, and its N to an Al atom bonded to three N, across the bond between those", "bonds_to_form": ["Hf97–N93", "N99–Al87"], "bonds_to_break": ["Hf97–N99"], "bonds_free_to_break_or_stay": ["N93–Al87"]}, "outcome": "One saddle was found on the path.", "values": [{"quantity": "barrier, for a later part of the step", "definition": "The energy of the saddle less that of the path's start.", "eV": {"r²SCAN+rVV10": 0.28, "HSE06-D3(BJ)": 0.29, "rev-vdW-DF2": 0.21, "RPBE": 0.12, "ωB97M-V": 0.32}, "agreement": "The slab's 4 methods with dispersion span 0.11 eV, or 39% of r²SCAN+rVV10's value.", "zero_point_term_to_add_eV": {"r²SCAN+rVV10": -0.03}}, {"quantity": "saddle's energy from the gas, for a later part of the step", "definition": "The energy of the saddle less that of the reactants apart. It's negative where the saddle lies below the gas's level.", "eV": {"r²SCAN+rVV10": -5.12, "HSE06-D3(BJ)": -5.56, "rev-vdW-DF2": -4.59, "RPBE": -1.64, "ωB97M-V": -5.52}, "agreement": "The slab's 4 methods with dispersion agree on the sign, and span 0.97 eV, or 19% of r²SCAN+rVV10's value. RPBE, without dispersion, has the same sign as r²SCAN+rVV10."}, {"quantity": "reverse barrier, for a part of the step", "definition": "The energy of the saddle less that of the path's end.", "eV": {"r²SCAN+rVV10": 0.2, "HSE06-D3(BJ)": 0.19, "rev-vdW-DF2": 0.2, "RPBE": 0.17, "ωB97M-V": 0.18}, "agreement": "The slab's 4 methods with dispersion span 0.02 eV, or 10% of r²SCAN+rVV10's value.", "zero_point_term_to_add_eV": {"r²SCAN+rVV10": -0.03}}, {"quantity": "reaction energy", "definition": "The energy of the path's end less that of the reactants apart. It's negative where the step releases energy. The product is the minimum in which this path ends, and may not be the lowest.", "eV": {"r²SCAN+rVV10": -5.32, "HSE06-D3(BJ)": -5.75, "rev-vdW-DF2": -4.79, "RPBE": -1.8, "ωB97M-V": -5.7}, "agreement": "The slab's 4 methods with dispersion agree on the sign, and span 0.96 eV, or 18% of r²SCAN+rVV10's value. RPBE, without dispersion, has the same sign as r²SCAN+rVV10."}, {"quantity": "reaction energy to the lowest product found", "definition": "The same equation's energy, to the lowest product of a separate search over sites and conformers, which a learned potential proposed and DFT relaxed. No path to that product was calculated. This case's series take this value. Its route or site, before it relaxed: with the molecule's Hf brought to an N atom bonded to three Al, and its N to an Al atom bonded to three N, across the bond between those. In it Al87 is bonded to N81, N83, N108 and N93; N93 is bonded to Al78, Al87, Al76 and Hf97; Hf97 is bonded to N117, N95, N93, N99, N126 and C118; N108 is bonded to C107, C109 and Al87.", "eV": {"r²SCAN+rVV10": -5.69, "HSE06-D3(BJ)": -6.15, "rev-vdW-DF2": -5.12, "RPBE": -2.14, "ωB97M-V": -6.04}, "agreement": "The slab's 4 methods with dispersion agree on the sign, and span 1.03 eV, or 18% of r²SCAN+rVV10's value. RPBE, without dispersion, has the same sign as r²SCAN+rVV10."}], "rate_constants": {"about": "log₁₀ of rates in s⁻¹ over one saddle at one site, by harmonic transition-state theory. Each takes its method's energies, and r²SCAN+rVV10's quantum vibrations of the atoms that the zero-point terms cover, with those under 50 cm⁻¹ raised to that. The spread is that of the methods with dispersion. It isn't the whole error, since tunnelling, other paths, anharmonic motion and the other atoms' entropy are left out. None is given where a barrier is too low for the theory, or from a molecule that the method binds by under 3kT. They haven't been checked against measurements, and aren't rates of growth or etching.", "tables": [{"of": "From the path's start over the saddle. The molecule can desorb instead, so this doesn't rank gases by how readily they react. That saddle is only a later part's, and an earlier one may lie higher.", "rates": [{"celsius": 100, "log10_per_second": {"r²SCAN+rVV10": 9.3, "HSE06-D3(BJ)": 9.2, "rev-vdW-DF2": 10.3, "RPBE": 11.5, "ωB97M-V": 8.8}, "spread_in_decades": 1.5}, {"celsius": 200, "log10_per_second": {"r²SCAN+rVV10": 10.1, "HSE06-D3(BJ)": 10.0, "rev-vdW-DF2": 10.8, "RPBE": 11.8, "ωB97M-V": 9.7}, "spread_in_decades": 1.1}, {"celsius": 300, "log10_per_second": {"r²SCAN+rVV10": 10.6, "HSE06-D3(BJ)": 10.5, "rev-vdW-DF2": 11.2, "RPBE": 12.0, "ωB97M-V": 10.3}, "spread_in_decades": 0.9}, {"celsius": 400, "log10_per_second": {"r²SCAN+rVV10": 11.0, "HSE06-D3(BJ)": 10.9, "rev-vdW-DF2": 11.5, "RPBE": 12.2, "ωB97M-V": 10.7}, "spread_in_decades": 0.8}]}, {"of": "Backwards from the path's end over the saddle. That saddle is only a later part's, and an earlier one may lie higher.", "rates": [{"celsius": 100, "log10_per_second": {"r²SCAN+rVV10": 10.5, "HSE06-D3(BJ)": 10.6, "rev-vdW-DF2": 10.4, "RPBE": 10.9, "ωB97M-V": 10.7}, "spread_in_decades": 0.3}, {"celsius": 200, "log10_per_second": {"r²SCAN+rVV10": 11.0, "HSE06-D3(BJ)": 11.1, "rev-vdW-DF2": 11.0, "RPBE": 11.4, "ωB97M-V": 11.2}, "spread_in_decades": 0.2}, {"celsius": 300, "log10_per_second": {"r²SCAN+rVV10": 11.4, "HSE06-D3(BJ)": 11.4, "rev-vdW-DF2": 11.3, "RPBE": 11.6, "ωB97M-V": 11.5}, "spread_in_decades": 0.2}, {"celsius": 400, "log10_per_second": {"r²SCAN+rVV10": 11.6, "HSE06-D3(BJ)": 11.7, "rev-vdW-DF2": 11.6, "RPBE": 11.8, "ωB97M-V": 11.7}, "spread_in_decades": 0.1}]}]}, "states": {"about": "All of these are r²SCAN+rVV10's, unless a key names another method. An atom's number is its place in the cell, and a bonded neighbour is any atom within about 1.3 times the sum of the covalent radii, which at a saddle can be a mere contact. Energies count from the surface before the step, with any arriving gas far away. An imaginary wavenumber is from DFT's curvature along a direction that the optimiser's model gave, so its size is a lower limit. A slab's gap and edges are those of the whole thin slab at its k-points, surface states and underside included, so they aren't the material's own. Where a molecule has no bound empty level, its LUMO is a state of its box. The dipole is the whole cell's, and is positive where its positive end is on top.", "in_order": [{"state": "the surface before the step", "is": "a minimum", "lengths_Å": {"N93–Al87": 1.76}, "bonded_neighbours_Å": {"Al87": "N93 1.76, N83 1.83, N81 1.83", "N93": "Al87 1.76, Al76 1.83, Al78 1.83"}, "bader_charges_e": {"Al87": 2.43, "N93": -2.42}, "gap_eV": {"r²SCAN+rVV10": 3.15, "HSE06-D3(BJ)": 3.91}, "band_edges_from_the_vacuum_eV": {"r²SCAN+rVV10": {"highest_filled": -5.82, "lowest_empty": -2.67}, "HSE06-D3(BJ)": {"highest_filled": -6.32, "lowest_empty": -2.42}}, "dipole_e_Å": 0.0}, {"state": "the arriving gas", "is": "a molecule of HfC₈H₂₄N₄", "lengths_Å": {"Hf97–N99": 2.03}, "bonded_neighbours_Å": {"Hf97": "N126 2.03, N99 2.03, N108 2.03, N117 2.04", "N99": "C100 1.44, C98 1.45, Hf97 2.03"}, "bader_charges_e": {"Hf97": 2.4, "N99": -1.27}, "homo_lumo_gap_eV": {"r²SCAN+rVV10": 4.44, "HSE06-D3(BJ)": 4.79}}, {"state": "the path's start", "is": "a minimum", "energy_eV": -5.4, "lengths_Å": {"Hf97–N93": 2.28, "N99–Al87": 1.9, "Hf97–N99": 2.68, "N93–Al87": 1.92}, "bonded_neighbours_Å": {"Al87": "N81 1.88, N83 1.89, N99 1.90, N93 1.92", "N93": "Al78 1.87, Al87 1.92, Al76 1.95, Hf97 2.28", "Hf97": "N126 2.10, N95 2.15, N93 2.28, N108 2.30, N117 2.42, N99 2.68", "N99": "C100 1.47, C98 1.47, Al87 1.90, Hf97 2.68"}, "bader_charges_e": {"Al87": 2.49, "N93": -2.32, "Hf97": 2.46, "N99": -1.42, "sum over the atoms from the gas": -0.51}, "gap_eV": {"r²SCAN+rVV10": 2.85, "HSE06-D3(BJ)": 3.6}, "dipole_e_Å": 0.45, "other_bonds_since_the_reactants": "Al89–N108, Al90–N117 and N95–Hf97 formed"}, {"state": "the saddle", "is": "a saddle", "energy_eV": -5.12, "lengths_Å": {"Hf97–N93": 2.21, "N99–Al87": 1.92, "Hf97–N99": 3.67, "N93–Al87": 1.96}, "angles_deg": {"N99–Hf97–N93": 53, "Al87–N93–Hf97": 102, "Hf97–N99–Al87": 62, "N93–Al87–N99": 98}, "imaginary_wavenumber_per_cm": 131, "bonded_neighbours_Å": {"Al87": "N81 1.87, N99 1.92, N83 1.95, N93 1.96", "N93": "Al78 1.91, Al87 1.96, Al76 2.01, Hf97 2.21", "Hf97": "N126 2.10, N95 2.12, N93 2.21, N117 2.29, N108 2.30", "N99": "C100 1.46, C98 1.47, Al87 1.92"}, "bader_charges_e": {"Al87": 2.49, "N93": -2.29, "Hf97": 2.44, "N99": -1.46, "sum over the atoms from the gas": -0.54}, "gap_eV": {"r²SCAN+rVV10": 2.86, "HSE06-D3(BJ)": 3.62}, "dipole_e_Å": 0.49, "other_bonds_since_the_reactants": "Al89–N108, Al90–N117 and N95–Hf97 formed"}, {"state": "the path's end", "is": "a minimum", "energy_eV": -5.32, "lengths_Å": {"Hf97–N93": 2.19, "N99–Al87": 2.18, "Hf97–N99": 4.15, "N93–Al87": 1.94}, "bonded_neighbours_Å": {"Al87": "N81 1.84, N83 1.94, N93 1.94, N99 2.18", "N93": "Al87 1.94, Al78 1.94, Al76 2.06, Hf97 2.19", "Hf97": "N126 2.09, N95 2.11, N93 2.19, N117 2.28, N108 2.29, C125 2.85", "N99": "C100 1.48, C98 1.49, Al85 2.07, Al87 2.18"}, "bader_charges_e": {"Al87": 2.45, "N93": -2.28, "Hf97": 2.42, "N99": -1.46, "sum over the atoms from the gas": -0.57}, "gap_eV": {"r²SCAN+rVV10": 2.85, "HSE06-D3(BJ)": 3.63}, "dipole_e_Å": 0.65, "other_bonds_since_the_reactants": "Al85–N99, Al89–N108, Al90–N117 and N95–Hf97 formed"}]}, "structures": {"about": "Positions in Å of the reacting groups and the atoms that hold them, with the vacuum along +z. The slab is periodic in its plane, so two bonded atoms may be printed a cell apart. The minima and saddles are r²SCAN+rVV10's.", "the path's start": "Al76 2.79 1.47 14.14; Al78 5.47 2.96 13.89; N81 4.18 -1.23 14.04; N83 6.90 0.21 14.07; Al85 2.46 -1.35 14.65; Al87 5.23 0.04 14.94; Al89 8.04 1.46 14.85; Al90 5.60 5.85 14.88; N93 4.50 1.82 15.01; N95 7.07 3.09 14.89; Hf97 5.97 2.46 16.63; C98 3.86 0.19 17.45; N99 5.17 -0.08 16.83; C100 5.61 -1.35 17.45; H101 3.14 -0.61 17.24; H102 3.95 0.25 18.54; H103 3.41 1.11 17.08; H104 5.87 -1.23 18.51; H105 6.44 -1.79 16.90; H106 4.80 -2.08 17.40; C107 8.90 2.49 17.36; N108 8.03 1.45 16.79; C109 8.41 0.19 17.45; H110 9.96 2.21 17.24; H111 8.76 3.46 16.88; H112 8.72 2.59 18.44; H113 7.91 -0.66 16.98; H114 8.19 0.21 18.52; H115 9.48 0.02 17.32; C116 6.84 5.45 17.31; N117 5.67 4.86 16.62; C118 4.39 5.22 17.29; H119 7.73 5.34 16.68; H120 7.08 4.98 18.26; H121 6.68 6.52 17.49; H122 3.99 4.41 17.91; H123 4.50 6.11 17.92; H124 3.62 5.49 16.56; C125 6.05 1.50 19.43; N126 5.78 2.73 18.71; C127 5.63 3.75 19.74; H128 6.17 0.66 18.76; H129 6.98 1.58 20.03; H130 5.24 1.26 20.14; H131 5.42 4.73 19.35; H132 4.82 3.48 20.43; H133 6.54 3.82 20.35", "the saddle": "Al76 2.79 1.46 14.14; Al78 5.47 2.94 13.88; N81 4.19 -1.24 13.93; N83 6.84 0.20 14.09; Al85 2.55 -1.34 14.74; Al87 5.15 -0.05 15.02; Al89 7.98 1.46 14.85; Al90 5.62 5.88 14.87; N93 4.53 1.80 15.09; N95 7.06 3.14 14.86; Hf97 5.91 2.67 16.57; C98 3.43 0.07 17.51; N99 4.39 -0.66 16.67; C100 4.81 -1.85 17.41; H101 2.47 -0.46 17.57; H102 3.78 0.18 18.54; H103 3.21 1.05 17.10; H104 5.30 -1.58 18.36; H105 5.51 -2.44 16.82; H106 3.96 -2.49 17.66; C107 8.79 2.23 17.44; N108 7.79 1.36 16.77; C109 7.91 0.01 17.35; H110 9.79 1.78 17.36; H111 8.83 3.22 16.97; H112 8.56 2.35 18.50; H113 7.10 -0.63 17.00; H114 7.88 0.04 18.44; H115 8.85 -0.45 17.02; C116 6.94 5.50 17.30; N117 5.73 4.95 16.64; C118 4.48 5.35 17.35; H119 7.82 5.25 16.70; H120 7.10 5.11 18.30; H121 6.87 6.60 17.37; H122 4.03 4.51 17.89; H123 4.66 6.15 18.07; H124 3.73 5.75 16.65; C125 5.79 1.41 19.23; N126 5.67 2.75 18.66; C127 5.67 3.67 19.77; H128 5.77 0.64 18.46; H129 6.73 1.30 19.80; H130 4.97 1.21 19.93; H131 5.54 4.70 19.46; H132 4.84 3.44 20.46; H133 6.60 3.61 20.35", "the path's end": "Al76 2.76 1.46 14.12; Al78 5.47 2.94 13.88; N81 4.19 -1.26 13.89; N83 6.83 0.20 14.09; Al85 2.62 -1.32 14.90; Al87 5.12 -0.07 14.94; Al89 7.97 1.46 14.85; Al90 5.64 5.89 14.88; N93 4.53 1.77 15.11; N95 7.06 3.14 14.86; Hf97 5.89 2.70 16.56; C98 3.08 -0.07 17.45; N99 3.86 -0.92 16.51; C100 4.45 -2.02 17.29; H101 2.01 -0.31 17.41; H102 3.43 -0.23 18.48; H103 3.16 0.98 17.20; H104 5.11 -1.63 18.08; H105 5.03 -2.69 16.66; H106 3.68 -2.61 17.79; C107 8.75 2.12 17.48; N108 7.73 1.34 16.76; C109 7.72 -0.03 17.32; H110 9.73 1.62 17.42; H111 8.86 3.12 17.03; H112 8.49 2.24 18.54; H113 6.90 -0.63 16.91; H114 7.63 -0.01 18.41; H115 8.65 -0.54 17.03; C116 7.00 5.43 17.30; N117 5.75 4.97 16.65; C118 4.55 5.42 17.41; H119 7.85 5.17 16.67; H120 7.17 4.99 18.28; H121 6.99 6.52 17.43; H122 4.18 4.66 18.10; H123 4.77 6.33 17.99; H124 3.73 5.70 16.73; C125 5.42 1.38 19.04; N126 5.61 2.75 18.62; C127 5.72 3.57 19.81; H128 5.36 0.70 18.18; H129 6.24 1.02 19.68; H130 4.49 1.25 19.60; H131 5.77 4.63 19.59; H132 4.85 3.42 20.47; H133 6.61 3.30 20.40"}, "notes_on_the_results": {"doubts": ["Off the path, the search met a minimum at -5.74 eV in r²SCAN+rVV10, in which bonds have already changed (Al85–N117, Al88–N108 and N91–Hf97 formed, and Hf97–N108 and Hf97–N117 lengthened by over a fifth). So there may be an easier way, and no value counts from it.", "At the path's start Hf97–N99 parted already. No saddle was located for that, and one may lie higher.", "One of the potential's lowest adsorbed complexes reacted as DFT relaxed it, by this step or another, so there may be a way with no barrier, or a deeper well before the saddle.", "In the saddle the molecule comes within 2.3 Å of its periodic image, so the values are those of a crowded layer."]}, "run_times": ["search for the step's paths with the learned potential PET-MAD and D3(BJ) (133 atoms): 11,727 s on 16 vCPUs (Intel Xeon).", "first guesses at the step's saddles with the learned potential PET-MAD and D3(BJ) (133 atoms): 966 s on 16 vCPUs (AMD EPYC).", "searches for saddles and their ends with a learned potential, and not DFT, 3 runs (133 atoms): 49 to 199 s each on one shared H100.", "turning groups about their bonds, with no energies: 3 s on 4 vCPUs (AMD EPYC).", "relaxations with a learned potential, and not DFT, 2 runs (133 atoms): 68 to 70 s each on one shared H100.", "checks of the proposed structures with the learned potential PET-MAD and D3(BJ), 2 runs (133 atoms): 23 to 241 s each on 8 vCPUs (Intel Xeon).", "r²SCAN+rVV10 relaxation in our DFT code, with the learned potential PET-MAD choosing the steps, 7 runs (96 to 133 atoms): 41 to 268 s each on 16 vCPUs (AMD EPYC, Intel Xeon).", "r²SCAN+rVV10 single point in our DFT code, with a search for lower electronic states, 10 runs (96 to 133 atoms): 50 to 193 s each on 16 vCPUs (AMD EPYC, Intel Xeon, Intel Xeon Platinum 8488C).", "r²SCAN+rVV10 relaxation of a molecule in our DFT code, with the learned potential PET-MAD choosing the steps (37 atoms): 147 s on 16 vCPUs (AMD EPYC).", "r²SCAN+rVV10 single point of a molecule in our DFT code, with a search for lower electronic states (37 atoms): 45 s on 16 vCPUs (AMD EPYC).", "r²SCAN+rVV10 search for saddles and their ends in our DFT code, with the learned potential PET-MAD choosing the steps (133 atoms): 1,028 s on 16 vCPUs (Intel Xeon).", "search for the lowest product with the learned potential PET-MAD and D3(BJ) (133 atoms): 921 s on 16 vCPUs (AMD EPYC).", "rev-vdW-DF2 single point in our DFT code, with a search for lower electronic states, 3 runs (96 to 133 atoms): 32 to 57 s each on 16 vCPUs (AMD EPYC, Intel Xeon).", "RPBE single point in our DFT code, with a search for lower electronic states, 3 runs (96 to 133 atoms): 23 to 40 s each on 16 vCPUs (AMD EPYC, Intel Xeon).", "HSE06-D3(BJ) single point in our DFT code, with a search for lower electronic states, 3 runs (96 to 133 atoms): 84 to 163 s each on 16 vCPUs (AMD EPYC, Intel Xeon, Intel Xeon 6975P-C).", "ωB97M-V single point in our DFT code, with a search for lower electronic states, 3 runs (96 to 133 atoms): 388 to 1,056 s each on 16 vCPUs (AMD EPYC, Intel Xeon).", "rev-vdW-DF2 single point of a molecule in our DFT code, with a search for lower electronic states (37 atoms): 27 s on 16 vCPUs (AMD EPYC).", "RPBE single point of a molecule in our DFT code, with a search for lower electronic states (37 atoms): 30 s on 16 vCPUs (Intel Xeon).", "HSE06-D3(BJ) single point of a molecule in our DFT code, with a search for lower electronic states (37 atoms): 12 s on one H200.", "ωB97M-V single point of a molecule in our DFT code, with a search for lower electronic states (37 atoms): 19 s on one H200.", "rev-vdW-DF2 single points on 3 structures in our DFT code, with a search for lower electronic states (133 atoms): 110 s on 16 vCPUs (AMD EPYC).", "RPBE single points on 3 structures in our DFT code, with a search for lower electronic states (133 atoms): 60 s on 16 vCPUs (AMD EPYC).", "HSE06-D3(BJ) single points on 3 structures in our DFT code, with a search for lower electronic states (133 atoms): 349 s on 16 vCPUs (AMD EPYC).", "ωB97M-V single points on 3 structures in our DFT code, with a search for lower electronic states (133 atoms): 1,128 s on 16 vCPUs (AMD EPYC).", "r²SCAN+rVV10 force constants by finite differences in our DFT code, 6 runs (37 to 133 atoms): 345 to 1,871 s each on 16 vCPUs (AMD EPYC, AMD EPYC 9755, Intel Xeon)."]}